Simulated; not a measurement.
{"formula": "SrAcAgS3", "space_group": "Cmcm", "property": "refractive index and optical absorption", "method": {"name": "r²SCAN+rVV10 by independent particles, moved to HSE06's gap, without excitons, local fields, phonons or spin–orbit coupling", "program": "dft", "known_error": "In our tests on 54 crystals with direct gaps over 1.2 eV, it missed the refractive index measured below the gap by 3% on average, while Abbe numbers were about a quarter too high, and absorption near the edge was often only half the measured."}, "notes": ["The onsets share the error of HSE06's gap. In our tests on 80 compounds of Cu or Ag, HSE06 missed the measured gap by 0.35 eV on average, and was usually too narrow.", "Coordinates of k are in the reciprocal axes of the conventional cell.", "The remaining notes are on the crystal's structure and ground state.", "r²SCAN+rVV10 puts Cu's and Ag's filled d levels too high, so such a compound's gap is typically 0.6 to 1.1 eV too narrow, and can close."], "values": {"refractive_index_at_long_wavelengths": 2.35, "electronic_permittivity": 5.54, "refractive_index_at_589_nm": 2.48, "refractive_index_at_589_nm_by_polarisation": {"along a": 2.51, "along b": 2.46, "along c": 2.46}, "birefringence_at_long_wavelengths": 0.047, "birefringence_at_589_nm": 0.05, "abbe_number": 14, "onset_of_direct_absorption_at_1_per_μm_eV": 3.27, "onset_above_band_gap_eV": 0.35, "onset_of_direct_absorption_at_10_per_μm_eV": 3.81, "direct_absorption_at_589_nm_per_μm": 0, "efficiency_of_an_ideal_solar_cell_0.5_μm_thick_by_direct_absorption_percent": 2.2}, "structure": {"cell": {"a": 4.202, "b": 13.273, "c": 11.127}, "sites": [["Ag", "4c", 0, 0.4768, 0.25], ["Sr", "4c", 0, 0.7528, 0.25], ["Ac", "4a", 0, 0, 0], ["S", "4c", 0, 0.0906, 0.25], ["S", "8f", 0, 0.354, 0.0763]], "relaxed_in": "r²SCAN+rVV10", "starting_structure": "a calculated one from the Alexandria database"}, "ground_state": {"method": "r²SCAN+rVV10", "program": "dft", "energy_above_hull_meV_per_atom": 77, "magnetic_order": "none"}, "notes_on_the_results": {"notes": ["Every transition is moved up by 0.55 eV, which makes the least direct gap 3.16 eV, as in HSE06. The band gap in HSE06 is 2.92 eV, and without phonons nothing is absorbed between the two.", "The transition across r²SCAN+rVV10's least direct gap, at a point near k = (0, 0.67, 0), is weak: its Kane energy 2|p|²/m is 0.11 eV, as a mean over polarisations (0.00 along a, 0.00 along b and 0.34 along c). The first transition at that point whose mean Kane energy is 1 eV or more lies 0.90 eV higher.", "Some polarisation reaches 1 per μm at 3.23 eV, and at 3.31 eV all of them do, a spread of 0.09 eV. By axis, it is first reached at 3.31 eV along a, 3.27 eV along b and 3.23 eV along c.", "Up to 10 eV, the mean ε₂, smoothed by 0.1 eV, has peaks of 8.0 at 4.7 eV, 7.6 at 5.5 eV and 7.2 at 6.8 eV.", "Sunlight (AM1.5G) offers 2.3 mA/cm² above the band gap of 2.92 eV, of which a film 500 nm thick on a mirror, with no reflection at its front, absorbs 0.9 by direct transitions. With only the radiative loss of a perfect absorber with that gap, a film's efficiency would be 2.2%."]}, "run_times": {"this_property": ["HSE06 single point with band energies (12 atoms, 48 k-points, bands at 2 k-points): 27 s on 32 vCPUs (Intel Xeon).", "r²SCAN+rVV10 single point with independent-particle optics, 2 runs (12 atoms, 81 k-points): 62 s (1 k-point for the optics, 59 empty bands) and 12 min (91 empty bands, k·p interpolation between the k-points) on 4 vCPUs (Intel Xeon).", "Together these used 67 vCPU-minutes."]}}